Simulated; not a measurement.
{"material": "amorphous Al₁O₀.₃₃N₀.₇₈ on 3C-SiC", "family": "amorphous insulators on silicon, germanium and other cubic channels", "design": {"channel": "3C-SiC", "host": "Al", "guest": null, "share": 0.1, "nitrogen": 0.7}, "what": "one periodic stack of amorphous Al₁O₀.₃₃N₀.₇₈ and 3C-SiC(001), with two interfaces", "formula": "Al56C60N54O23Si70", "method": "A stack is periodic, with two abrupt interfaces on 3C-SiC(001), and has no native oxide, interlayer, hydrogen or fixed charge. Both of the channel's faces end in Si. The insulator has just enough extra anions to take the electrons of the faces' cut bonds. The insulator was melted and quenched between the faces by the learned potential PET-MAD, with every mass set to 25 u, under restraints that keep the channel whole, its back bonds free of anions, the anions apart and the film unpolarised. Then r²SCAN relaxed it for up to about eight steps at one k-point, with the channel's inner planes held, and lined up the two sides by the potentials at their atoms. The insulator's edges are medians over 6 cells of the glass alone, which PET-MAD quenched and r²SCAN relaxed. They are from PBE0 with 1/ε∞ of exact exchange, in one snapshot of PET-MAD's zero-point and 300 K vibrations. The channel's edges are HSE06's at r²SCAN's lattice, with the valence edge raised as spin–orbit coupling raises r²SCAN's. The code is our DFT code, but for the channel's lattice and spin–orbit shift and the glass's ε∞, which are VASP's.", "check_against_measurements": {"summary": "This method failed its check, against internal photoemission from one group on 12 channels and photoemission from seven groups on silicon. Between channels, a change in the insulator's conduction edge over the channel's valence edge was 0.68 eV off (root mean square), where 0.5 was allowed and predicting no change gives 0.70. A change of insulator was 0.69 eV off for electrons, against 0.64, and 0.87 for holes, against 0.92. Without silica, both were about twice as far off as predicting no change. Against internal photoemission, the conduction edges of insulators other than silica lay 0.5 eV too low on silicon, on average, and 0.5 eV too high on germanium. Barriers for holes were 0.7 eV too high on average, and Al₂O₃'s and HfO₂'s on silicon 0.9 to 2.3 eV too high. Nine of the alloy channels weren't compared, SiGe among them. The channel's gap, which the barrier for electrons subtracts, is unchecked, as are the density, the permittivity and the bonds.", "properties": {}}, "caveats": ["The potential feels no long-range field, and it sets where the ions near the interface end up, and so the interface's dipole. Melting eight pairs again in r²SCAN moved their mean barriers by up to 0.7 eV, and the standard errors leave that out.", "A stack has a gap if r²SCAN gives it over 0.3 eV at its one k-point. The others are averaged in, and the mean is unsound if they are the majority.", "By our own rule, a cell is partly crystallised if its cations' strongest Bragg peak is over half a perfect crystal's. Glassy ones have 0.15 to 0.4 of it, and some lie between.", "The hybrid's gaps of these glasses can miss those of real films by about 2 eV either way. Silica's is 9.9 eV against a measured 8.9 (Afanas'ev and Stesmans, 2000)."], "this_stack": {"electron_barrier_ev": 1.829, "hole_barrier_ev": 0.312, "r2scan_gap_at_one_k_point_ev": 1.245}, "mean_of_all_stacks": {"electron_barrier_ev": 1.526, "hole_barrier_ev": 0.616, "percent_with_a_gap": 100.0}, "partly_crystallised": false, "strongest_bragg_peak_of_the_cations": 0.212, "mean_atom_of_the_channel_faces": {"bonds_to_insulator_anions": 1.95, "bonds_to_insulator_cations": 0.05, "bonds_along_the_face": 0.0, "share_with_under_four_bonds": 0.05}, "largest_force_left_ev_angstrom": 0.038, "quench_ps": 13.8, "structure_from_learned_potential": {"lattice_angstrom": [[8.708, 4.354, 0.0], [-4.354, 8.708, 0.0], [0.0, 0.0, 31.19]], "sites_fractional": [["Si", 0.9964, 0.003, 0.4175], ["Si", 0.2961, 0.1005, 0.4161], ["Si", 0.2021, 0.4001, 0.4178], ["Si", 0.5083, 0.5007, 0.4195], ["Si", 0.4042, 0.8042, 0.4217], ["Si", 0.6969, 0.9027, 0.4221], ["Si", 0.6085, 0.2028, 0.4168], ["Si", 0.8925, 0.3021, 0.4177], ["Si", 0.7967, 0.6047, 0.4196], ["Si", 0.1035, 0.7081, 0.4199], ["C", 0.2495, 0.2526, 0.3832], ["C", 0.3525, 0.9504, 0.3845], ["C", 0.4516, 0.6508, 0.3858], ["C", 0.5502, 0.3509, 0.3834], ["C", 0.6503, 0.0497, 0.3846], ["C", 0.7475, 0.7531, 0.3851], ["C", 0.8526, 0.4547, 0.384], ["C", 0.948, 0.1543, 0.3838], ["C", 0.0508, 0.8521, 0.3838], ["C", 0.1511, 0.5524, 0.3852], ["Si", 0.0984, 0.2007, 0.3484], ["Si", 0.201, 0.8999, 0.349], ["Si", 0.3023, 0.6013, 0.3498], ["Si", 0.4014, 0.3017, 0.3483], ["Si", 0.5012, 0.9999, 0.349], ["Si", 0.6002, 0.7005, 0.3496], ["Si", 0.7014, 0.402, 0.3488], ["Si", 0.7989, 0.1002, 0.3488], ["Si", 0.8987, 0.8, 0.3496], ["Si", 0.0014, 0.5015, 0.349], ["C", 0.15, 0.05, 0.3141], ["C", 0.45, 0.15, 0.3141], ["C", 0.35, 0.45, 0.3141], ["C", 0.65, 0.55, 0.3141], ["C", 0.55, 0.85, 0.3141], ["C", 0.85, 0.95, 0.3141], ["C", 0.75, 0.25, 0.3141], ["C", 0.05, 0.35, 0.3141], ["C", 0.95, 0.65, 0.3141], ["C", 0.25, 0.75, 0.3141], ["Si", 0.0, 0.0, 0.2792], ["Si", 0.3, 0.1, 0.2792], ["Si", 0.2, 0.4, 0.2792], ["Si", 0.5, 0.5, 0.2792], ["Si", 0.4, 0.8, 0.2792], ["Si", 0.7, 0.9, 0.2792], ["Si", 0.6, 0.2, 0.2792], ["Si", 0.9, 0.3, 0.2792], ["Si", 0.8, 0.6, 0.2792], ["Si", 0.1, 0.7, 0.2792], ["C", 0.25, 0.25, 0.2443], ["C", 0.35, 0.95, 0.2443], ["C", 0.45, 0.65, 0.2443], ["C", 0.55, 0.35, 0.2443], ["C", 0.65, 0.05, 0.2443], ["C", 0.75, 0.75, 0.2443], ["C", 0.85, 0.45, 0.2443], ["C", 0.95, 0.15, 0.2443], ["C", 0.05, 0.85, 0.2443], ["C", 0.15, 0.55, 0.2443], ["Si", 0.1, 0.2, 0.2094], ["Si", 0.2, 0.9, 0.2094], ["Si", 0.3, 0.6, 0.2094], ["Si", 0.4, 0.3, 0.2094], ["Si", 0.5, 1.0, 0.2094], ["Si", 0.6, 0.7, 0.2094], ["Si", 0.7, 0.4, 0.2094], ["Si", 0.8, 0.1, 0.2094], ["Si", 0.9, 0.8, 0.2094], ["Si", 1.0, 0.5, 0.2094], ["C", 0.15, 0.05, 0.1745], ["C", 0.45, 0.15, 0.1745], ["C", 0.35, 0.45, 0.1745], ["C", 0.65, 0.55, 0.1745], ["C", 0.55, 0.85, 0.1745], ["C", 0.85, 0.95, 0.1745], ["C", 0.75, 0.25, 0.1745], ["C", 0.05, 0.35, 0.1745], ["C", 0.95, 0.65, 0.1745], ["C", 0.25, 0.75, 0.1745], ["Si", 0.0, 0.0, 0.1396], ["Si", 0.3, 0.1, 0.1396], ["Si", 0.2, 0.4, 0.1396], ["Si", 0.5, 0.5, 0.1396], ["Si", 0.4, 0.8, 0.1396], ["Si", 0.7, 0.9, 0.1396], ["Si", 0.6, 0.2, 0.1396], ["Si", 0.9, 0.3, 0.1396], ["Si", 0.8, 0.6, 0.1396], ["Si", 0.1, 0.7, 0.1396], ["C", 0.25, 0.25, 0.1047], ["C", 0.35, 0.95, 0.1047], ["C", 0.45, 0.65, 0.1047], ["C", 0.55, 0.35, 0.1047], ["C", 0.65, 0.05, 0.1047], ["C", 0.75, 0.75, 0.1047], ["C", 0.85, 0.45, 0.1047], ["C", 0.95, 0.15, 0.1047], ["C", 0.05, 0.85, 0.1047], ["C", 0.15, 0.55, 0.1047], ["Si", 0.1015, 0.1982, 0.0698], ["Si", 0.2018, 0.8972, 0.0711], ["Si", 0.2987, 0.5943, 0.0685], ["Si", 0.3988, 0.3008, 0.0694], ["Si", 0.4992, 0.0017, 0.0709], ["Si", 0.6004, 0.7026, 0.0692], ["Si", 0.7015, 0.4058, 0.0691], ["Si", 0.7998, 0.1006, 0.0717], ["Si", 0.8977, 0.8013, 0.0699], ["Si", 0.9996, 0.4982, 0.0669], ["C", 0.1545, 0.0441, 0.037], ["C", 0.4495, 0.1509, 0.0355], ["C", 0.3463, 0.4443, 0.0309], ["C", 0.6537, 0.5556, 0.0321], ["C", 0.5472, 0.8563, 0.0365], ["C", 0.849, 0.9534, 0.0366], ["C", 0.7504, 0.2502, 0.0368], ["C", 0.0509, 0.3453, 0.0309], ["C", 0.9469, 0.6505, 0.0297], ["C", 0.2515, 0.7451, 0.0331], ["Si", 0.0042, 0.9936, 0.0041], ["Si", 0.3051, 0.085, 0.001], ["Si", 0.2056, 0.3677, 0.992], ["Si", 0.4973, 0.5106, 0.9997], ["Si", 0.4065, 0.797, 0.9996], ["Si", 0.6924, 0.9206, 0.0019], ["Si", 0.5994, 0.2054, 0.0033], ["Si", 0.9009, 0.2706, 0.0011], ["Si", 0.7864, 0.6409, 0.9911], ["Si", 0.0923, 0.7303, 0.002], ["O", 0.2568, 0.5399, 0.8687], ["N", 0.0289, 0.4301, 0.6019], ["N", 0.8226, 0.4429, 0.675], ["N", 0.8954, 0.0331, 0.8919], ["N", 0.1775, 0.0018, 0.8849], ["N", 0.8525, 0.9508, 0.4475], ["N", 0.735, 0.9098, 0.7306], ["Al", 0.7889, 0.8426, 0.5875], ["Al", 0.9413, 0.5745, 0.7063], ["N", 0.3403, 0.0633, 0.8033], ["Al", 0.6877, 0.4109, 0.9296], ["O", 0.5635, 0.3547, 0.974], ["Al", 0.1714, 0.1481, 0.6578], ["O", 0.8398, 0.6391, 0.7486], ["N", 0.1673, 0.7413, 0.5907], ["N", 0.7483, 0.2586, 0.4479], ["Al", 0.167, 0.4513, 0.7627], ["Al", 0.0011, 0.5213, 0.4877], ["Al", 0.8637, 0.649, 0.8923], ["Al", 0.3797, 0.2777, 0.7179], ["Al", 0.3699, 0.4351, 0.6331], ["Al", 0.5601, 0.0023, 0.6273], ["Al", 0.8382, 0.0092, 0.7719], ["Al", 0.8483, 0.5011, 0.6203], ["N", 0.6575, 0.5378, 0.4484], ["Al", 0.4191, 0.4484, 0.8697], ["O", 0.4752, 0.1093, 0.7138], ["Al", 0.3079, 0.5939, 0.4846], ["O", 0.7503, 0.9211, 0.8171], ["O", 0.6238, 0.8366, 0.6129], ["N", 0.5623, 0.3365, 0.5256], ["O", 0.6346, 0.6366, 0.6851], ["N", 0.3283, 0.286, 0.8772], ["N", 0.789, 0.5681, 0.9408], ["Al", 0.897, 0.2847, 0.7119], ["Al", 0.4863, 0.496, 0.5517], ["Al", 0.3398, 0.792, 0.6072], ["Al", 0.3631, 0.7407, 0.7724], ["Al", 0.1467, 0.6628, 0.8436], ["N", 0.852, 0.4642, 0.5203], ["N", 0.7821, 0.6122, 0.8411], ["N", 0.2647, 0.2901, 0.7675], ["Al", 0.1598, 0.5512, 0.5756], ["N", 0.2966, 0.1697, 0.5193], ["N", 0.6834, 0.1022, 0.6537], ["Al", 0.7456, 0.9463, 0.873], ["Al", 0.0324, 0.0991, 0.8507], ["N", 0.2545, 0.2123, 0.9676], ["Al", 0.6637, 0.0679, 0.7097], ["N", 0.3058, 0.5714, 0.7466], ["N", 0.2667, 0.7752, 0.8191], ["N", 0.2557, 0.7449, 0.4494], ["O", 0.1641, 0.466, 0.9518], ["Al", 0.1962, 0.7916, 0.5329], ["Al", 0.2256, 0.1662, 0.9091], ["Al", 0.1301, 0.0948, 0.4989], ["N", 0.2652, 0.3243, 0.6686], ["N", 0.147, 0.5916, 0.5168], ["N", 0.9912, 0.2047, 0.6651], ["N", 0.5676, 0.5151, 0.8955], ["Al", 0.021, 0.7611, 0.6268], ["N", 0.0537, 0.2637, 0.887], ["N", 0.744, 0.797, 0.5287], ["Al", 0.5397, 0.7979, 0.5112], ["Al", 0.366, 0.2423, 0.8182], ["N", 0.1465, 0.0625, 0.4428], ["Al", 0.6808, 0.4445, 0.8469], ["N", 0.0776, 0.6688, 0.6766], ["N", 0.7263, 0.7912, 0.9696], ["Al", 0.1858, 0.1095, 0.7683], ["Al", 0.8533, 0.1209, 0.634], ["N", 0.8721, 0.6767, 0.6005], ["Al", 0.3637, 0.9751, 0.7001], ["O", 0.5172, 0.114, 0.584], ["Al", 0.6836, 0.7344, 0.7337], ["Al", 0.6548, 0.752, 0.827], ["Al", 0.7706, 0.6162, 0.5505], ["O", 0.7923, 0.2597, 0.5914], ["N", 0.4597, 0.6301, 0.5142], ["N", 0.9482, 0.6624, 0.4508], ["N", 0.3814, 0.8701, 0.5502], ["O", 0.8317, 0.3152, 0.9557], ["O", 0.2092, 0.0636, 0.7081], ["Al", 0.3597, 0.0533, 0.5622], ["Al", 0.1704, 0.4083, 0.8962], ["O", 0.0457, 0.3703, 0.4473], ["Al", 0.6093, 0.2749, 0.5882], ["N", 0.033, 0.1993, 0.5389], ["N", 0.5538, 0.6889, 0.7785], ["O", 0.3393, 0.8156, 0.7207], ["N", 0.5145, 0.3838, 0.8148], ["Al", 0.4179, 0.275, 0.4911], ["N", 0.5483, 0.8565, 0.4522], ["N", 0.621, 0.8154, 0.883], ["O", 0.7854, 0.3952, 0.7984], ["O", 0.6482, 0.068, 0.9763], ["O", 0.9627, 0.1303, 0.9775], ["N", 0.3501, 0.4341, 0.4514], ["O", 0.3564, 0.9427, 0.9756], ["O", 0.5394, 0.361, 0.6376], ["N", 0.0517, 0.8627, 0.9699], ["Al", 0.0779, 0.3852, 0.6633], ["N", 0.64, 0.5438, 0.5883], ["N", 0.0264, 0.7271, 0.8846], ["O", 0.7439, 0.3101, 0.8835], ["N", 0.2082, 0.1001, 0.6005], ["N", 0.3877, 0.6347, 0.6424], ["N", 0.3128, 0.4259, 0.5765], ["O", 0.065, 0.5425, 0.8047], ["Al", 0.2031, 0.2649, 0.5654], ["Al", 0.2843, 0.9395, 0.8407], ["Al", 0.6362, 0.4439, 0.6814], ["Al", 0.8976, 0.8475, 0.4942], ["Al", 0.6005, 0.6881, 0.926], ["Al", 0.5782, 0.6672, 0.6321], ["O", 0.3982, 0.9324, 0.6451], ["N", 0.0603, 0.921, 0.521], ["Al", 0.6582, 0.3087, 0.77], ["Al", 0.7016, 0.3959, 0.4883], ["O", 0.4525, 0.1622, 0.4439], ["Al", 0.0402, 0.8941, 0.9097], ["Al", 0.4759, 0.509, 0.7675], ["Al", 0.884, 0.5475, 0.7965], ["N", 0.7691, 0.1826, 0.7443], ["N", 0.0299, 0.418, 0.7242], ["N", 0.5436, 0.3843, 0.7282], ["Al", 0.9242, 0.3302, 0.5587], ["Al", 0.8857, 0.219, 0.9087], ["N", 0.0149, 0.0673, 0.7925], ["Al", 0.2676, 0.663, 0.694], ["N", 0.4595, 0.6561, 0.9696], ["N", 0.9224, 0.9565, 0.6094], ["Al", 0.047, 0.0291, 0.5724]]}, "structure_after_r2scan": {"lattice_angstrom": [[8.708, 4.354, 0.0], [-4.354, 8.708, 0.0], [0.0, 0.0, 31.19]], "sites_fractional": [["Si", 0.996, 0.0016, 0.4176], ["Si", 0.2959, 0.0995, 0.4162], ["Si", 0.2023, 0.3989, 0.4178], ["Si", 0.5086, 0.4997, 0.4196], ["Si", 0.4042, 0.803, 0.4216], ["Si", 0.6967, 0.9016, 0.4222], ["Si", 0.6086, 0.2015, 0.4167], ["Si", 0.8927, 0.3003, 0.4177], ["Si", 0.7968, 0.6032, 0.4196], ["Si", 0.1038, 0.7067, 0.4199], ["C", 0.2495, 0.2518, 0.3833], ["C", 0.3525, 0.9498, 0.3845], ["C", 0.4518, 0.65, 0.3857], ["C", 0.5499, 0.35, 0.3835], ["C", 0.6501, 0.0488, 0.3845], ["C", 0.7476, 0.752, 0.3851], ["C", 0.8532, 0.4536, 0.3841], ["C", 0.9482, 0.1533, 0.3837], ["C", 0.0509, 0.8509, 0.3839], ["C", 0.1508, 0.5513, 0.3852], ["Si", 0.0985, 0.2004, 0.3485], ["Si", 0.2008, 0.8998, 0.3492], ["Si", 0.3021, 0.6011, 0.3499], ["Si", 0.4011, 0.3013, 0.3485], ["Si", 0.501, 0.9997, 0.3492], ["Si", 0.6004, 0.7001, 0.3498], ["Si", 0.7013, 0.4017, 0.349], ["Si", 0.7989, 0.0999, 0.3489], ["Si", 0.8989, 0.7996, 0.3497], ["Si", 0.0015, 0.5009, 0.3491], ["C", 0.15, 0.05, 0.3141], ["C", 0.45, 0.15, 0.3141], ["C", 0.35, 0.45, 0.3141], ["C", 0.65, 0.55, 0.3141], ["C", 0.55, 0.85, 0.3141], ["C", 0.85, 0.95, 0.3141], ["C", 0.75, 0.25, 0.3141], ["C", 0.05, 0.35, 0.3141], ["C", 0.95, 0.65, 0.3141], ["C", 0.25, 0.75, 0.3141], ["Si", 0.0, 0.0, 0.2792], ["Si", 0.3, 0.1, 0.2792], ["Si", 0.2, 0.4, 0.2792], ["Si", 0.5, 0.5, 0.2792], ["Si", 0.4, 0.8, 0.2792], ["Si", 0.7, 0.9, 0.2792], ["Si", 0.6, 0.2, 0.2792], ["Si", 0.9, 0.3, 0.2792], ["Si", 0.8, 0.6, 0.2792], ["Si", 0.1, 0.7, 0.2792], ["C", 0.25, 0.25, 0.2443], ["C", 0.35, 0.95, 0.2443], ["C", 0.45, 0.65, 0.2443], ["C", 0.55, 0.35, 0.2443], ["C", 0.65, 0.05, 0.2443], ["C", 0.75, 0.75, 0.2443], ["C", 0.85, 0.45, 0.2443], ["C", 0.95, 0.15, 0.2443], ["C", 0.05, 0.85, 0.2443], ["C", 0.15, 0.55, 0.2443], ["Si", 0.1, 0.2, 0.2094], ["Si", 0.2, 0.9, 0.2094], ["Si", 0.3, 0.6, 0.2094], ["Si", 0.4, 0.3, 0.2094], ["Si", 0.5, 1.0, 0.2094], ["Si", 0.6, 0.7, 0.2094], ["Si", 0.7, 0.4, 0.2094], ["Si", 0.8, 0.1, 0.2094], ["Si", 0.9, 0.8, 0.2094], ["Si", 1.0, 0.5, 0.2094], ["C", 0.15, 0.05, 0.1745], ["C", 0.45, 0.15, 0.1745], ["C", 0.35, 0.45, 0.1745], ["C", 0.65, 0.55, 0.1745], ["C", 0.55, 0.85, 0.1745], ["C", 0.85, 0.95, 0.1745], ["C", 0.75, 0.25, 0.1745], ["C", 0.05, 0.35, 0.1745], ["C", 0.95, 0.65, 0.1745], ["C", 0.25, 0.75, 0.1745], ["Si", 0.0, 0.0, 0.1396], ["Si", 0.3, 0.1, 0.1396], ["Si", 0.2, 0.4, 0.1396], ["Si", 0.5, 0.5, 0.1396], ["Si", 0.4, 0.8, 0.1396], ["Si", 0.7, 0.9, 0.1396], ["Si", 0.6, 0.2, 0.1396], ["Si", 0.9, 0.3, 0.1396], ["Si", 0.8, 0.6, 0.1396], ["Si", 0.1, 0.7, 0.1396], ["C", 0.25, 0.25, 0.1047], ["C", 0.35, 0.95, 0.1047], ["C", 0.45, 0.65, 0.1047], ["C", 0.55, 0.35, 0.1047], ["C", 0.65, 0.05, 0.1047], ["C", 0.75, 0.75, 0.1047], ["C", 0.85, 0.45, 0.1047], ["C", 0.95, 0.15, 0.1047], ["C", 0.05, 0.85, 0.1047], ["C", 0.15, 0.55, 0.1047], ["Si", 0.1012, 0.1976, 0.0695], ["Si", 0.2015, 0.8972, 0.0709], ["Si", 0.2984, 0.594, 0.0683], ["Si", 0.3987, 0.3002, 0.0693], ["Si", 0.4991, 0.0011, 0.0708], ["Si", 0.6005, 0.7018, 0.069], ["Si", 0.7015, 0.4046, 0.0692], ["Si", 0.8, 0.1002, 0.0716], ["Si", 0.8978, 0.8009, 0.0696], ["Si", 0.9996, 0.4977, 0.0669], ["C", 0.1539, 0.0436, 0.037], ["C", 0.4491, 0.1499, 0.0357], ["C", 0.3455, 0.443, 0.0312], ["C", 0.6528, 0.5533, 0.0327], ["C", 0.5468, 0.8555, 0.0368], ["C", 0.8491, 0.9532, 0.037], ["C", 0.7501, 0.2493, 0.037], ["C", 0.0498, 0.3443, 0.031], ["C", 0.9473, 0.6496, 0.0302], ["C", 0.2506, 0.7449, 0.0335], ["Si", 0.0039, 0.9917, 0.004], ["Si", 0.3045, 0.0845, 0.0011], ["Si", 0.2044, 0.3663, 0.9921], ["Si", 0.4967, 0.5079, 0.0003], ["Si", 0.406, 0.7964, 0.0001], ["Si", 0.6932, 0.9186, 0.0026], ["Si", 0.5994, 0.2031, 0.0037], ["Si", 0.9001, 0.2702, 0.0011], ["Si", 0.7859, 0.638, 0.9916], ["Si", 0.0922, 0.7282, 0.0019], ["O", 0.2535, 0.5362, 0.8693], ["N", 0.0245, 0.4267, 0.6024], ["N", 0.8194, 0.4346, 0.6749], ["N", 0.8952, 0.0303, 0.8925], ["N", 0.1744, 0.9978, 0.8849], ["N", 0.8523, 0.9492, 0.4475], ["N", 0.7362, 0.9007, 0.7295], ["Al", 0.7864, 0.8385, 0.5879], ["Al", 0.9389, 0.5675, 0.7065], ["N", 0.3371, 0.0564, 0.8031], ["Al", 0.6857, 0.4062, 0.9294], ["O", 0.5625, 0.3519, 0.9748], ["Al", 0.1684, 0.1409, 0.6578], ["O", 0.835, 0.6274, 0.7487], ["N", 0.1643, 0.7349, 0.5912], ["N", 0.7483, 0.2567, 0.4478], ["Al", 0.1639, 0.4442, 0.7629], ["Al", 0.0009, 0.5196, 0.4881], ["Al", 0.8439, 0.6598, 0.8913], ["Al", 0.3766, 0.2698, 0.7181], ["Al", 0.3668, 0.4286, 0.6332], ["Al", 0.556, 0.9948, 0.6272], ["Al", 0.8369, 0.0025, 0.7713], ["Al", 0.8453, 0.4993, 0.6211], ["N", 0.6581, 0.5358, 0.4483], ["Al", 0.4157, 0.4426, 0.8694], ["O", 0.4734, 0.1013, 0.7136], ["Al", 0.3088, 0.5925, 0.4848], ["O", 0.7455, 0.9176, 0.8164], ["O", 0.6202, 0.8295, 0.6129], ["N", 0.5621, 0.3314, 0.5258], ["O", 0.6314, 0.6287, 0.6851], ["N", 0.3242, 0.2815, 0.877], ["N", 0.78, 0.5664, 0.9411], ["Al", 0.8935, 0.278, 0.7115], ["Al", 0.487, 0.4908, 0.5521], ["Al", 0.3363, 0.7857, 0.6078], ["Al", 0.3594, 0.7335, 0.773], ["Al", 0.1392, 0.6566, 0.8443], ["N", 0.8521, 0.461, 0.5205], ["N", 0.7796, 0.5996, 0.8397], ["N", 0.2618, 0.2833, 0.7675], ["Al", 0.1571, 0.5455, 0.576], ["N", 0.2963, 0.1643, 0.5193], ["N", 0.6805, 0.0952, 0.6531], ["Al", 0.7506, 0.942, 0.872], ["Al", 0.0301, 0.096, 0.851], ["N", 0.2533, 0.2111, 0.9678], ["Al", 0.6617, 0.0586, 0.7093], ["N", 0.3033, 0.5641, 0.7466], ["N", 0.2607, 0.7679, 0.8193], ["N", 0.2563, 0.7421, 0.449], ["O", 0.1631, 0.4647, 0.952], ["Al", 0.1923, 0.7876, 0.534], ["Al", 0.2223, 0.1626, 0.9092], ["Al", 0.1289, 0.0908, 0.499], ["N", 0.2622, 0.3169, 0.6684], ["N", 0.1473, 0.5899, 0.517], ["N", 0.9887, 0.1977, 0.6649], ["N", 0.5636, 0.5082, 0.8956], ["Al", 0.0178, 0.757, 0.6276], ["N", 0.0517, 0.2595, 0.8877], ["N", 0.7428, 0.7933, 0.5289], ["Al", 0.5379, 0.7938, 0.5117], ["Al", 0.3621, 0.2356, 0.8183], ["N", 0.1464, 0.0612, 0.4427], ["Al", 0.6782, 0.4352, 0.8468], ["N", 0.0745, 0.6636, 0.677], ["N", 0.7279, 0.7889, 0.9711], ["Al", 0.1823, 0.1036, 0.7684], ["Al", 0.8508, 0.1148, 0.6338], ["N", 0.8696, 0.6733, 0.6007], ["Al", 0.3604, 0.9681, 0.7007], ["O", 0.5149, 0.1058, 0.5836], ["Al", 0.6813, 0.7261, 0.7337], ["Al", 0.6583, 0.7417, 0.8263], ["Al", 0.7693, 0.6128, 0.5508], ["O", 0.7906, 0.2495, 0.5905], ["N", 0.4622, 0.624, 0.514], ["N", 0.9479, 0.661, 0.451], ["N", 0.3772, 0.8628, 0.5503], ["O", 0.832, 0.3156, 0.9558], ["O", 0.2062, 0.0574, 0.7082], ["Al", 0.3574, 0.0464, 0.5621], ["Al", 0.167, 0.4048, 0.8966], ["O", 0.0454, 0.369, 0.4471], ["Al", 0.608, 0.265, 0.5889], ["N", 0.0332, 0.1956, 0.539], ["N", 0.5506, 0.6822, 0.7787], ["O", 0.3362, 0.8086, 0.7212], ["N", 0.5118, 0.376, 0.8148], ["Al", 0.4171, 0.2713, 0.4915], ["N", 0.5481, 0.8547, 0.4524], ["N", 0.65, 0.7957, 0.8846], ["O", 0.7832, 0.3811, 0.7986], ["O", 0.6478, 0.0655, 0.977], ["O", 0.9606, 0.1289, 0.9778], ["N", 0.3494, 0.4319, 0.4515], ["O", 0.3566, 0.9418, 0.9763], ["O", 0.5364, 0.3548, 0.637], ["N", 0.0516, 0.8608, 0.9702], ["Al", 0.0748, 0.3777, 0.6631], ["N", 0.6396, 0.5387, 0.5884], ["N", 0.0149, 0.7247, 0.884], ["O", 0.7392, 0.3015, 0.884], ["N", 0.2067, 0.094, 0.6003], ["N", 0.3842, 0.6276, 0.6424], ["N", 0.3101, 0.4205, 0.5763], ["O", 0.0621, 0.5331, 0.8051], ["Al", 0.203, 0.2585, 0.5654], ["Al", 0.2739, 0.9338, 0.8396], ["Al", 0.6332, 0.4358, 0.6815], ["Al", 0.8966, 0.8434, 0.494], ["Al", 0.601, 0.6777, 0.9279], ["Al", 0.5751, 0.6603, 0.6323], ["O", 0.3944, 0.9255, 0.6454], ["N", 0.0589, 0.9178, 0.5209], ["Al", 0.6542, 0.2989, 0.7701], ["Al", 0.7012, 0.3933, 0.4885], ["O", 0.4525, 0.1613, 0.4437], ["Al", 0.0375, 0.8896, 0.9098], ["Al", 0.4731, 0.5018, 0.7675], ["Al", 0.8817, 0.5335, 0.7961], ["N", 0.7665, 0.1738, 0.7436], ["N", 0.0275, 0.4105, 0.7239], ["N", 0.5405, 0.3762, 0.7282], ["Al", 0.9229, 0.3254, 0.5594], ["Al", 0.8833, 0.2153, 0.9092], ["N", 0.0133, 0.0595, 0.793], ["Al", 0.2636, 0.6565, 0.6945], ["N", 0.4583, 0.6542, 0.9707], ["N", 0.9215, 0.951, 0.6095], ["Al", 0.045, 0.0249, 0.5725]]}, "definitions": "The barrier for holes is the channel's valence edge less the insulator's, and that for electrons is the insulator's conduction edge less the channel's. By our own rule, the glass's valence edge passes over one filled level for every 20 anions, which in oxides usually puts it 0.2 to 0.7 eV under the highest, and with nitrogen can put it further. Its conduction edge passes over up to as many empty levels that are spread over fewer than ten atoms.", "run_times": ["r²SCAN and HSE06 on the channel's crystal in our DFT code (8 atoms): 9 s on 16 vCPUs (AMD EPYC).", "melt, quench and vibrations of the glass with PET-MAD, 6 runs (135 atoms): 2,981 to 3,969 s each on 4 vCPUs (AMD EPYC).", "r²SCAN relaxation of the glass in our DFT code, 6 runs (135 atoms): 101 to 313 s each on 16 vCPUs (AMD EPYC, Intel Xeon).", "levels of the glass in our DFT code, once with HSE06 and twice with dielectric-dependent PBE0, 6 runs (135 atoms): 125 to 267 s each on 16 vCPUs (AMD EPYC).", "melt and quench of the insulator on the channel with PET-MAD, 10 runs (263 atoms): 1,132 to 1,681 s each on 16 vCPUs (AMD EPYC).", "r²SCAN relaxation of the stack in our DFT code, 10 runs (263 atoms): 69 to 194 s each on 16 vCPUs (AMD EPYC, Intel Xeon)."]}